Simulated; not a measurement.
{"formula": "BaLaMnN4", "space_group": "P2_1/m", "property": "refractive index and optical absorption", "method": {"name": "r²SCAN by independent particles, moved to HSE06's gap, without excitons, local fields, phonons or spin–orbit coupling", "program": "dft", "known_error": "In our tests on 54 crystals with direct gaps over 1.2 eV, it missed the refractive index measured below the gap by 3% on average, while Abbe numbers were about a quarter too high, and absorption near the edge was often only half the measured."}, "notes": ["r²SCAN misplaces the f levels of La, so the transitions from or to them are unreliable.", "The onsets share the error of HSE06's gap. In our tests on eight compounds of Cr, Fe, Co or Ni without moments, HSE06's gap was always wider than the measured one, by 0.5 to 2.3 eV, about as much as it lay above plain r²SCAN's.", "Coordinates of k are in the reciprocal axes of the conventional cell.", "The remaining notes are on the crystal's structure and ground state.", "The gap in r²SCAN is typically 20 to 30% too narrow, by our tests."], "structure": {"cell": {"a": 5.916, "b": 5.553, "c": 7.51, "beta": 106.76}, "sites": [["Ba", "2e", 0.2199, 0.25, 0.4321], ["La", "2e", 0.2641, 0.25, 0.9512], ["Mn", "2e", 0.7188, 0.25, 0.8118], ["N", "2e", 0.8818, 0.25, 0.0351], ["N", "2e", 0.9044, 0.25, 0.6779], ["N", "4f", 0.4576, 0.5085, 0.2276]], "relaxed_in": "r²SCAN", "starting_structure": "a calculated one from the Alexandria database"}, "values": {"refractive_index_at_long_wavelengths": 2.6, "electronic_permittivity": 6.75, "refractive_index_at_589_nm": 2.99, "refractive_index_at_589_nm_by_polarisation": {"at 36° from c": 2.93, "along b": 2.99, "at 19° from a": 3.04}, "birefringence_at_long_wavelengths": 0.108, "birefringence_at_589_nm": 0.108, "abbe_number": null, "onset_of_direct_absorption_at_1_per_μm_eV": 2.17, "onset_above_band_gap_eV": 0.11, "onset_of_direct_absorption_at_10_per_μm_eV": 2.57, "direct_absorption_at_589_nm_per_μm": 0, "efficiency_of_an_ideal_solar_cell_0.5_μm_thick_by_direct_absorption_percent": 17.7}, "ground_state": {"method": "r²SCAN", "program": "dft", "energy_above_hull_meV_per_atom": 36, "magnetic_order": "none"}, "notes_on_the_results": {"notes": ["Every transition is moved up by 0.69 eV, which makes the least direct gap 2.17 eV, as in HSE06. The band gap in HSE06 is 2.06 eV, and without phonons nothing is absorbed between the two.", "The transition across r²SCAN's least direct gap, at a point near k = (0.15, 0.01, 0.03), is weak: its Kane energy 2|p|²/m is 0.02 eV, as a mean over polarisations. The first transition at that point whose mean Kane energy is 1 eV or more lies 1.39 eV higher.", "Some polarisation reaches 1 per μm at 2.17 eV, and at 2.36 eV all of them do, a spread of 0.19 eV. The first polarisation lies at 14° from c and the last nearly perpendicular to the bc plane, 86° apart.", "Up to 9 eV, the mean ε₂, smoothed, has peaks of 5.6 at 3.4 eV, 6.8 at 5.2 eV, 8.5 at 6.3 eV and 5.9 at 7.8 eV.", "The mean index rises by 0.3028 from 656 to 486 nm, for an Abbe number of 6.6, which doesn't count, since the crystal absorbs at or near those wavelengths.", "Sunlight (AM1.5G) offers 13.2 mA/cm² above the band gap of 2.06 eV, of which a film 500 nm thick on a mirror, with no reflection at its front, absorbs 10.9 by direct transitions. With only the radiative loss of a perfect absorber with that gap, a film's efficiency would be 17.7%."]}, "run_times": {"this_property": ["HSE06 single point with band energies (14 atoms, 80 k-points, bands at 9 k-points): 45 s on 16 vCPUs (AMD EPYC).", "r²SCAN single point with independent-particle optics, 2 runs (14 atoms, 72 k-points): 25 s (1 k-point for the optics, 64 empty bands) and 12 min (92 empty bands) on 4 vCPUs (AMD EPYC).", "Together these used 63 vCPU-minutes."]}}